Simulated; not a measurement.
{"formula": "K2CO3", "space_group": "C2/c", "property": "point defect", "of": {"defect": "interstitial O"}, "method": {"name": "HSE06 supercell at one k-point, with the atoms held where r²SCAN left them after a search in PBEsol, and corrected for its size", "program": "VASP 6.6.1, with our DFT code for the band gap and the permittivities, and pydefect 0.10.1 for the correction"}, "notes": ["Charges from +2 to −2 were calculated, in a supercell of 60 atoms whose images lie 9.5 Å apart. There, at one mean-value k-point, away from Γ, VASP relaxed 15 defect structures with PBEsol, and then, with r²SCAN, the best at each charge that the defect held. A relaxation stops, often at its first step in the second functional, once it is predicted to gain under 4 meV more in the first or 8 meV in the second, and that gain is counted. One that runs out of steps may have up to 50 meV left. The size correction (after Kumagai and Oba) uses a static permittivity of 5.9 to 7.9 by axis.", "Only its likeliest places were calculated, so a lower one may have been missed.", "The remaining notes are on the crystal's structure and ground state.", "The gap in r²SCAN is typically 20 to 30% too narrow, by our tests."], "caution": "Some of these results are doubtful; see the notes after them.", "structure": {"cell": {"a": 5.592, "b": 10.033, "c": 6.752, "beta": 100.83}, "sites": [["K", "4a", 0, 0, 0], ["K", "4e", 0, 0.3344, 0.25], ["C", "4e", 0, 0.6681, 0.25], ["O", "4e", 0, 0.7969, 0.25], ["O", "8f", 0.1719, 0.3959, 0.6872]], "relaxed_in": "r²SCAN", "starting_structure": "a calculated one from the Materials Project"}, "values": {"stable_charges": null, "transition_levels": null}, "ground_state": {"method": "r²SCAN", "program": "our DFT code", "energy_above_hull_meV_per_atom": 0, "magnetic_order": "none"}, "notes_on_the_results": {"notes": ["VASP then ran HSE06 on four of the defect's structures and on the perfect cell, with the atoms held. Those are the states that were stable in r²SCAN or might become so, and the hybrid hasn't tested any other charge. The valence-band top is the perfect cell's highest level, moved by r²SCAN's step from its k-point to the true top, and the gap of 5.8 eV is HSE06's by our DFT code.", "Its levels in HSE06 aren't settled, since not every run finished soundly.", "Counting from the valence-band top, the study from r²SCAN's energies, in the same gap, has (0/−1) at 2.28 eV; (−1/−2) at 3.35 eV.", "These further numbers aren't settled. By HSE06's own states, at 0, −1 and −2, (0/−1) lies 2.58 eV above the valence-band top, and (−1/−2) lies 2.47 eV below the conduction-band bottom.", "Another form of this crystal is 2 meV per atom lower, so this one may be unstable to a distortion that this supercell can't hold."], "on_the_method": {"known_error": "This sort of defect wasn't checked systematically, but donors' levels deeper than 0.1 eV were 0.3 eV from measured ones on average, and anion vacancies' 0.5 eV."}}, "run_times": {"this_property": ["Our DFT code, r²SCAN single point (12 atoms, 48 k-points): 5 s on 4 vCPUs (AMD EPYC).", "Our DFT code, HSE06 single point with band energies (12 atoms, 30 k-points, bands at 1 k-point): 27 s on 16 vCPUs (AMD EPYC).", "Our DFT code, r²SCAN single point with band energies (12 atoms, 108 k-points, bands at 4 k-points): 6 s on 4 vCPUs (AMD EPYC).", "Our DFT code, r²SCAN DFPT Γ-point phonons, permittivity and Born charges with their ground state (12 atoms, 48 k-points, further k-points of its own for the field's response): 20 s on 16 vCPUs (AMD EPYC).", "pydefect, finite-size charge corrections, 15 runs: 1 to 3 s each on 4 vCPUs (AMD EPYC), summing to 37 s.", "Its runs, timed or not, include those on the perfect crystal, and the semilocal search for the defect's structures."]}}